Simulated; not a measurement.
{"formula": "Sc6MoSb2", "space_group": "P-62m", "property": "Mössbauer parameters", "of": {"nucleus": "121Sb"}, "method": {"name": "r²SCAN", "program": "dft", "known_error": "In our tests its isomer shifts missed 16 measured ones by 0.5 mm/s on average, and its quadrupole couplings missed 83 measured ones of various elements, three of them Sb's, by 10% in the median."}, "notes": ["The parameters are for atoms at rest. Velocities are for the γ ray of 37.13 keV. The coupling is eQVzz, for the ground level's tabulated quadrupole moment Q of −543 mb (Stone, IAEA, INDC(NDS)-0833, 2021).", "The isomer shift is against InSb, from the density at the nucleus by a straight line that is fitted to the measured shifts of 16 sites. In our tests that line put InSb itself at +0.47 mm/s, and not at zero. How well it ranks similar crystals hasn't been tested.", "Spin–orbit coupling is left out, which can move the gradients at and beside Sb. In our tests it moved some heavy elements' by next to nothing, and Bi's in Bi₂Se₃ by over half."], "structure": {"cell": {"a": 7.618, "c": 4.084}, "sites": [["Sc", "3f", 0.398, 0, 0], ["Sc", "3g", 0.7629, 0, 0.5], ["Mo", "1a", 0, 0, 0], ["Sb", "2d", "1/3", "2/3", 0.5]], "relaxed_in": "r²SCAN", "starting_structure": "a guess, made by putting other elements into another crystal's structure, and relaxing or resizing it with learned potentials"}, "values": {"sites": {"Sb": {"isomer_shift_mm_per_s": 1.76, "quadrupole_coupling_mm_per_s": -0.02, "Vzz_1e21_V_per_m2": 0.04, "asymmetry": 0, "Vzz_axis": "along c"}}}, "ground_state": {"method": "r²SCAN", "program": "dft", "energy_above_hull_meV_per_atom": 0, "magnetic_order": "none"}, "notes_on_the_results": {"notes": ["By Löwdin's projections, Sb's valence shell holds 1.58 s and 4.16 p electrons, of which the p orbital along the axis of Vzz holds 1.39 electrons, and the two across it 1.39 each on average. These counts move charge from anions to cations, so they compare only between sites with like neighbours, and to about 0.03 electron. In our tests an imbalance of under 0.2 electron followed the gradient poorly. In a few test crystals an s electron was worth about −19 mm/s of shift, and a p electron +1."]}, "run_times": {"this_property": ["r²SCAN single point with electric field gradients (9 atoms, 2,420 k-points): 20 s on 16 vCPUs (AMD EPYC).", "r²SCAN single point with electric field gradients (9 atoms, 1,296 k-points): 41 s on 4 vCPUs (AMD EPYC).", "r²SCAN single point (9 atoms, 588 k-points): 33 s on 4 vCPUs (AMD EPYC).", "Together these used 10 vCPU-minutes."]}}